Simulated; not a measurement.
{"formula": "BaCu2SiSe3S", "space_group": "P1", "property": "electric field gradients and quadrupole couplings", "method": {"name": "r²SCAN+rVV10", "program": "dft", "known_error": "In our tests on 74 crystals, 83 quadrupole couplings of various elements lay typically 10% from the measured ones, and within 25% four times in five, though small ones can be far off."}, "notes": ["The gradients are for atoms at rest. Vzz is the tensor's principal value of largest size. A coupling is the size of eQVzz/h, for the isotope's tabulated quadrupole moment Q (Stone, IAEA, INDC(NDS)-0833, 2021). A site's number counts its element's sites in the structure's order.", "The remaining notes are on the crystal's structure and ground state.", "r²SCAN+rVV10 puts Cu's and Ag's filled d levels too high, so such a compound's gap is typically 0.6 to 1.1 eV too narrow, and can close."], "caution": "Some of these results are doubtful; see the notes after them.", "values": {"sites": {"Ba": {"Vzz_1e21_V_per_m2": 5.45, "asymmetry": 0.47, "isotope": "137Ba", "quadrupole_coupling_size_MHz": 31.1, "highest_NQR_line_MHz": 16.1}, "Cu1": {"Vzz_1e21_V_per_m2": -5.61, "asymmetry": 0.52, "Vzz_axis": "towards a neighbouring S", "isotope": "63Cu", "quadrupole_coupling_size_MHz": 29.8, "highest_NQR_line_MHz": 15.6}, "Cu2": {"Vzz_1e21_V_per_m2": 7.18, "asymmetry": 0.63, "Vzz_axis": "at 85° to its shortest bond (to Se)", "isotope": "63Cu", "quadrupole_coupling_size_MHz": 38.2, "highest_NQR_line_MHz": 20.3}, "Si": {"Vzz_1e21_V_per_m2": -1.19, "asymmetry": 0.29}, "Se1": {"Vzz_1e21_V_per_m2": 21.1, "asymmetry": 0.54}, "Se2": {"Vzz_1e21_V_per_m2": 23.3, "asymmetry": 0.63}, "Se3": {"Vzz_1e21_V_per_m2": 22.6, "asymmetry": 0.81}, "S": {"Vzz_1e21_V_per_m2": 9.43, "asymmetry": 0.61, "isotope": "33S", "quadrupole_coupling_size_MHz": 15.8, "highest_NQR_line_MHz": 8.38}}}, "structure": {"cell": {"a": 6.351, "b": 6.191, "c": 6.464, "alpha": 78.85, "beta": 61.42, "gamma": 59.36}, "sites": [["Ba", "1a", 0, 0, 0], ["Cu", "1a", 0.4793, 0.2939, 0.5899], ["Cu", "1a", 0.3563, 0.7607, 0.3966], ["Si", "1a", -0.0136, 0.5081, 0.516], ["Se", "1a", 0.3698, 0.4806, 0.1876], ["Se", "1a", 0.5993, 0.852, 0.513], ["Se", "1a", 0.9336, 0.1719, 0.5038], ["S", "1a", 0.0267, 0.5196, 0.8213]], "relaxed_in": "r²SCAN+rVV10", "starting_structure": "a calculated one from the Open Quantum Materials Database"}, "ground_state": {"method": "r²SCAN+rVV10", "program": "dft", "energy_above_hull_meV_per_atom": 51, "magnetic_order": "none"}, "notes_on_the_results": {"notes": ["By Löwdin's projections, Cu1's d orbitals hold 9.82 electrons, and dxy + dx²−y² − (dxz + dyz)/2 − dz² is +0.06, with z along the axis of Vzz; Cu2's d orbitals hold 9.83 electrons, and dxy + dx²−y² − (dxz + dyz)/2 − dz² is −0.04, with z along the axis of Vzz. These counts move charge from anions to cations, so they compare only between sites with like neighbours, and to about 0.03 electron. A positive imbalance makes Vzz more positive, but uneven p orbitals, which aren't counted, often outweigh it.", "Where the asymmetry is near 1, Vzz's sign and axis say little.", "The remaining notes are on the crystal's structure and ground state.", "The crystal's relaxation moved far from the starting structure."]}, "run_times": {"this_property": ["r²SCAN+rVV10 single point with electric field gradients (8 atoms, 6×6×6 k-mesh): 20 s on 16 vCPUs (AMD EPYC).", "r²SCAN+rVV10 single point (8 atoms, 6×6×6 k-mesh): 24 s on 16 vCPUs (AMD EPYC).", "Together these used 12 vCPU-minutes."]}}